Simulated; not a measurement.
{"formula": "NH4I", "space_group": "P4/nmm", "property": "electric field gradients and quadrupole couplings", "method": {"name": "r²SCAN+rVV10", "program": "dft", "known_error": "In our tests on 74 crystals, 83 quadrupole couplings of various elements lay typically 10% from the measured ones, and within 25% four times in five, though small ones can be far off."}, "notes": ["The gradients are for atoms at rest. Vzz is the tensor's principal value of largest size. A coupling is the size of eQVzz/h, for the isotope's tabulated quadrupole moment Q (Stone, IAEA, INDC(NDS)-0833, 2021).", "Spin–orbit coupling is left out, which can move the gradients at and beside I. In our tests it moved some heavy elements' by next to nothing, and Bi's in Bi₂Se₃ by over half.", "Our tests had no ²H, and no ¹⁴N in a molecule. Where water or a CH₃, NH₃ or NH₄ group turns, a measured coupling is an average, and can be far smaller.", "The remaining notes are on the crystal's structure and ground state.", "In a crystal of molecules, the gap in r²SCAN+rVV10 was typically 35 to 45% narrower than by G₀W₀ in our tests.", "With spin–orbit coupling a gap in r²SCAN+rVV10 is usually too narrow, so it needn't be nearer the real one than the gap without."], "structure": {"origin_choice": 2, "cell": {"a": 6.068, "c": 4.316}, "sites": [["N", "2a", 0.75, 0.25, 0], ["H", "8i", 0.25, 0.6109, 0.1379], ["I", "2c", 0.25, 0.25, 0.4751]], "relaxed_in": "r²SCAN+rVV10", "starting_structure": "a calculated one from the Materials Project"}, "values": {"sites": {"N": {"Vzz_1e21_V_per_m2": -0.01, "asymmetry": 0.0, "isotope": "14N", "quadrupole_coupling_size_MHz": 0.0049, "highest_NQR_line_MHz": 0.0036}, "H": {"Vzz_1e21_V_per_m2": 2.87, "asymmetry": 0.0, "isotope": "2H", "quadrupole_coupling_size_MHz": 0.198, "highest_NQR_line_MHz": 0.149}, "I": {"Vzz_1e21_V_per_m2": -1.22, "asymmetry": 0.0, "Vzz_axis": "along c", "isotope": "127I", "quadrupole_coupling_size_MHz": 20.3, "highest_NQR_line_MHz": 6.1}}}, "ground_state": {"method": "r²SCAN+rVV10", "program": "dft", "energy_above_hull_meV_per_atom": 0, "magnetic_order": "none"}, "notes_on_the_results": {"notes": ["By Löwdin's projections, I's p orbital along the axis of Vzz holds 1.90 electrons, and the two across it 1.89 each on average. These counts move charge from anions to cations, so they compare only between sites with like neighbours, and to about 0.03 electron. In our tests an imbalance of under 0.2 electron followed the gradient poorly."]}, "run_times": {"this_property": ["r²SCAN+rVV10 single point with electric field gradients (12 atoms, 216 k-points): 5 s on 4 vCPUs (AMD EPYC).", "r²SCAN+rVV10 single point (12 atoms, 216 k-points): 8 s on 4 vCPUs (AMD EPYC).", "Together these used 52 vCPU-seconds."]}}